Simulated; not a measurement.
{"formula": "CsKSnO3", "space_group": "Cmcm", "property": "Mössbauer parameters", "of": {"nucleus": "119Sn"}, "method": {"name": "r²SCAN", "program": "dft", "known_error": "In our tests its isomer shifts missed 27 measured ones by 0.12 mm/s on average, and its splittings were typically a quarter off, and too large for tin(II)."}, "notes": ["The parameters are for atoms at rest. Velocities are for the γ ray of 23.87 keV. The splitting has the sign of eQVzz, for the excited level's tabulated quadrupole moment Q of −132 mb (Stone, IAEA, INDC(NDS)-0833, 2021).", "The isomer shift is against CaSnO₃ or SnO₂, from the density at the nucleus by a straight line that is fitted to the measured shifts of 27 sites. How well it ranks similar crystals hasn't been tested.", "Spin–orbit coupling is left out, which can move the gradients at and beside Sn. In our tests it moved some heavy elements' by next to nothing, and Bi's in Bi₂Se₃ by over half.", "The remaining notes are on the crystal's structure and ground state.", "The gap in r²SCAN is typically 20 to 30% too narrow, by our tests."], "values": {"sites": {"Sn": {"isomer_shift_mm_per_s": 0.46, "quadrupole_splitting_mm_per_s": -0.6, "Vzz_1e21_V_per_m2": 6.62, "asymmetry": 0.76, "Vzz_axis": "along a"}}}, "structure": {"cell": {"a": 6.476, "b": 12.47, "c": 5.894}, "sites": [["Cs", "4c", 0, 0.2408, 0.25], ["K", "4c", 0, 0.9137, 0.25], ["Sn", "4c", 0, 0.5498, 0.25], ["O", "4c", 0, 0.7056, 0.25], ["O", "8e", 0.2961, 0, 0]], "relaxed_in": "r²SCAN", "starting_structure": "a calculated one, made by putting other elements into a structure from the Materials Project or the Crystallography Open Database and relaxing it with the learned potential PET-OMat"}, "ground_state": {"method": "r²SCAN", "program": "dft", "energy_above_hull_meV_per_atom": 7, "magnetic_order": "none"}, "notes_on_the_results": {"notes": ["By Löwdin's projections, Sn's valence shell holds 0.86 s and 1.53 p electrons, of which the p orbital along the axis of Vzz holds 0.51 electrons, and the two across it 0.51 each on average. These counts move charge from anions to cations, so they compare only between sites with like neighbours, and to about 0.03 electron. In our tests an imbalance of under 0.2 electron followed the gradient poorly. In a few test crystals an s electron was worth about +3.6 mm/s of shift, and a p electron −0.4.", "The remaining notes are on the crystal's structure and ground state.", "The crystal lies 7 meV per atom above another structure of this formula, one from Alexandria in space group C2/c."]}, "run_times": {"this_property": ["r²SCAN single point with electric field gradients (12 atoms, 200 k-points): 25 s on 4 vCPUs (Intel Xeon).", "r²SCAN single point (12 atoms, 200 k-points): 33 s on 4 vCPUs (Intel Xeon).", "Together these used 3.9 vCPU-minutes."]}}